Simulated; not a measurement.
{"formula": "Hf2SnN", "space_group": "R3m", "property": "electric field gradients and quadrupole couplings", "method": {"name": "r²SCAN", "program": "dft", "known_error": "In our tests on 74 crystals, 83 quadrupole couplings of various elements lay typically 10% from the measured ones, and within 25% four times in five, though small ones can be far off."}, "notes": ["The gradients are for atoms at rest. Vzz is the tensor's principal value of largest size. A coupling is the size of eQVzz/h, for the isotope's tabulated quadrupole moment Q (Stone, IAEA, INDC(NDS)-0833, 2021). A site's number counts its element's sites in the structure's order.", "Spin–orbit coupling is left out, which can move the gradients at and beside Hf and Sn. In our tests it moved some heavy elements' by next to nothing, and Bi's in Bi₂Se₃ by over half."], "caution": "Some of these results are doubtful; see the notes after them.", "structure": {"cell": {"a": 3.241, "c": 21.905}, "sites": [["Hf", "3a", 0, 0, 0], ["Hf", "3a", 0, 0, 0.2177], ["Sn", "3a", 0, 0, 0.4413], ["N", "3a", 0, 0, 0.6098]], "relaxed_in": "r²SCAN", "starting_structure": "a calculated one from the Alexandria database"}, "values": {"sites": {"Hf1": {"Vzz_1e21_V_per_m2": 7.26, "asymmetry": 0.0, "isotope": "177Hf", "quadrupole_coupling_size_MHz": 592, "highest_NQR_line_MHz": 127}, "Hf2": {"Vzz_1e21_V_per_m2": 11.2, "asymmetry": 0.0, "isotope": "177Hf", "quadrupole_coupling_size_MHz": 909, "highest_NQR_line_MHz": 195}, "Sn": {"Vzz_1e21_V_per_m2": -24.8, "asymmetry": 0.0}, "N": {"Vzz_1e21_V_per_m2": -0.46, "asymmetry": 0.0, "Vzz_axis": "along c", "isotope": "14N", "quadrupole_coupling_size_MHz": 0.23, "highest_NQR_line_MHz": 0.172}}}, "ground_state": {"method": "r²SCAN", "program": "dft", "energy_above_hull_meV_per_atom": 70, "magnetic_order": "none"}, "notes_on_the_results": {"notes": ["By Löwdin's projections, N's p orbital along the axis of Vzz holds 1.39 electrons, and the two across it 1.38 each on average. These counts move charge from anions to cations, so they compare only between sites with like neighbours, and to about 0.03 electron. In our tests an imbalance of under 0.2 electron followed the gradient poorly.", "At Hf1, Hf2 and Sn, a coarser mesh of k-points may change the gradient by up to a quarter, or by 0.04 × 10²¹ V/m² where it is small."]}, "run_times": {"this_property": ["r²SCAN single point with electric field gradients (4 atoms, 17,150 k-points): 34 s on 16 vCPUs (AMD EPYC).", "r²SCAN single point with electric field gradients (4 atoms, 6,250 k-points): 68 s on 4 vCPUs (AMD EPYC).", "r²SCAN single point (4 atoms, 3,267 k-points): 46 s on 4 vCPUs (AMD EPYC).", "Together these used 17 vCPU-minutes."]}}